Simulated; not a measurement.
{"series": "Ir in the voids of amorphous W–N", "what_changes": "the share of N", "about": "These values are gathered from the members' own records, and the series may have further members that aren't given here. A pair of members is compared in the methods that have both. The methods disagree on it if two put it in opposite orders, each by more than any stated margin, and it's otherwise too close to tell if one is within that margin. Signs are counted likewise. A percentage is null where the mean size is within the margin. Agreement between methods doesn't show that they're right.", "quantities": [{"quantity": "the mean solution energy of an extra atom that was put into a void, against its element, in eV", "methods_and_checks": ["Plane-wave PAW DFT, on paths that a learned potential proposed, in cells of 100 to 120 atoms that learned potentials quenched. The other methods are single points on them, and PBEsol's and RPBE's are scaled to their own volumes. This missed its check. It rests on three loose measurements of Cu's activation energy, with a mark of 25% on average. The last probably includes the energy of solution, and our mean top over the element is 58% under it. We found no value that we could use for amorphous Ta–N, Ta–Si–N, Ti–Si–N, W–N or a carbide. In 32 scored cases in metallic glasses the same barrier was on average 53% off, and too low in all. So these single hops' barriers and rates shouldn't be taken for those of long-range diffusion. No solution energy was checked. Sites differ, so in nitrides and carbides a case's mean solution energy has a standard error of about 0.24 eV (34% of its typical size), and its mean barrier one of 0.23 eV (18%). In other hosts those are 0.16 eV (26%) and 0.18 eV (16%)."], "members": [{"member": "amorphous W₄N", "note": "Its record has doubts on 1 of 6 places.", "r²SCAN": -0.1, "PBEsol": -0.03, "RPBE": -0.05}, {"member": "amorphous W₂N", "note": "Its record has doubts on 3 of 6 places.", "PBEsol": -0.3, "RPBE": -0.02}, {"member": "amorphous WN", "note": "Its record has doubts on 5 of 6 places.", "r²SCAN": 0.6, "PBEsol": 0.42, "RPBE": 0.78}]}, {"quantity": "the mean barrier of the lowest single hop that was found from where it came to rest, in eV", "methods_and_checks": ["Plane-wave PAW DFT, on paths that a learned potential proposed, in cells of 100 to 120 atoms that learned potentials quenched. The other methods are single points on them, and PBEsol's and RPBE's are scaled to their own volumes. This missed its check. It rests on three loose measurements of Cu's activation energy, with a mark of 25% on average. The last probably includes the energy of solution, and our mean top over the element is 58% under it. We found no value that we could use for amorphous Ta–N, Ta–Si–N, Ti–Si–N, W–N or a carbide. In 32 scored cases in metallic glasses the same barrier was on average 53% off, and too low in all. So these single hops' barriers and rates shouldn't be taken for those of long-range diffusion. No solution energy was checked. Sites differ, so in nitrides and carbides a case's mean solution energy has a standard error of about 0.24 eV (34% of its typical size), and its mean barrier one of 0.23 eV (18%). In other hosts those are 0.16 eV (26%) and 0.18 eV (16%)."], "members": [{"member": "amorphous W₄N", "note": "Its record has doubts on 1 of 6 places.", "r²SCAN": 1.88, "PBEsol": 1.82, "RPBE": 1.75}, {"member": "amorphous W₂N", "note": "Its record has doubts on 3 of 6 places.", "r²SCAN": 1.8, "PBEsol": 1.69, "RPBE": 1.66}, {"member": "amorphous WN", "note": "Its record has doubts on 5 of 6 places.", "r²SCAN": 1.78, "PBEsol": 1.64, "RPBE": 1.63}], "agreement": {"margin": 0.05, "all methods": {"on_each_member's_sign": {"agree": 3, "disagree": 0}, "on_each_pair's_order": {"agree": 2, "disagree": 0, "too_close_to_tell": 1}}, "PBEsol against r²SCAN": {"on_each_member's_sign": {"agree": 3, "disagree": 0}, "on_each_pair's_order": {"agree": 2, "disagree": 0, "too_close_to_tell": 1}, "mean_difference": -0.103, "mean_absolute_difference_as_percent_of_the_mean_size": 5.7, "mean_absolute_difference_in_changes_between_members_as_percent_of_their_mean_size": 80.0}, "RPBE against r²SCAN": {"on_each_member's_sign": {"agree": 3, "disagree": 0}, "on_each_pair's_order": {"agree": 2, "disagree": 0, "too_close_to_tell": 1}, "mean_difference": -0.14, "mean_absolute_difference_as_percent_of_the_mean_size": 7.7, "mean_absolute_difference_in_changes_between_members_as_percent_of_their_mean_size": 20.0}}}, {"quantity": "the mean energy at that hop's top, against the guest's element, in eV", "methods_and_checks": ["Plane-wave PAW DFT, on paths that a learned potential proposed, in cells of 100 to 120 atoms that learned potentials quenched. The other methods are single points on them, and PBEsol's and RPBE's are scaled to their own volumes. This missed its check. It rests on three loose measurements of Cu's activation energy, with a mark of 25% on average. The last probably includes the energy of solution, and our mean top over the element is 58% under it. We found no value that we could use for amorphous Ta–N, Ta–Si–N, Ti–Si–N, W–N or a carbide. In 32 scored cases in metallic glasses the same barrier was on average 53% off, and too low in all. So these single hops' barriers and rates shouldn't be taken for those of long-range diffusion. No solution energy was checked. Sites differ, so in nitrides and carbides a case's mean solution energy has a standard error of about 0.24 eV (34% of its typical size), and its mean barrier one of 0.23 eV (18%). In other hosts those are 0.16 eV (26%) and 0.18 eV (16%)."], "members": [{"member": "amorphous W₄N", "note": "Its record has doubts on 1 of 6 places.", "r²SCAN": 1.78, "PBEsol": 1.79, "RPBE": 1.71}, {"member": "amorphous W₂N", "note": "Its record has doubts on 3 of 6 places.", "PBEsol": 1.39, "RPBE": 1.63}, {"member": "amorphous WN", "note": "Its record has doubts on 5 of 6 places.", "r²SCAN": 2.39, "PBEsol": 2.06, "RPBE": 2.41}]}]}